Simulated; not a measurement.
{"step": "Ru(EtCp)2* + O* → Ru(cyclo[C(CHCH3)CHCHCHCH])(EtCp)* + OH*", "covered_by": "O*, 12 in the cell, or 7.5 a nm²", "abbreviations": {"EtCp": "ethylcyclopentadienyl, C7H9"}, "face": "Ru(0001)", "about": "Part of a network of reactions for the thermal atomic layer deposition of Ru on itself. The slab was cut from the crystal at rev-vdW-DF2's lattice (a = 2.711, c = 4.276 Å), and is 6.4 Å thick, with its lowest 50% of atoms held. In rev-vdW-DF2's tests of this slab with Cl, CO and an adatom, a finer k-mesh than the energies' moved an energy of adsorption by up to 0.01 eV (0.5%), a wider cell (where the site was the same) by 0.01 eV (0.6%), and more held layers by 0.07 eV (3.3%), where the percentages are of those energies' mean size.", "method": "Plane-wave PAW DFT in our DFT code. rev-vdW-DF2 made the structures and vibrations, from starts that learned potentials proposed, and r²SCAN+rVV10, optB88-vdW and RPBE are single points on those structures. optB88-vdW is close kin to rev-vdW-DF2, so their agreement shows little. RPBE has no dispersion, so it binds large fragments too weakly, to the slab and to each other. A star marks what is adsorbed. Energies are electronic, with no zero-point energy unless they say so. PET-MAD ran with D3 dispersion. The slab is Ru100, with its lowest 50 atoms held, in a cell of 1.59 nm² by 27.5 Å, with a dipole correction. Its k-mesh is 2×2 shifted for structures and 3×3 shifted for energies, which are extrapolated from a Gaussian smearing of 0.2 eV. Each energy had a search for lower electronic states. rev-vdW-DF2's also tested for a magnet, and the other methods have spin only where it found one. In a bond or a structure the slab's atoms are marked (s) and the layer's (l), and z is from the slab's highest atom under the layer alone. Atoms count as bonded within 1.22 times the sum of their covalent radii plus 0.1 Å, and hollows of different stacking aren't told apart. Wavenumbers are with the slab held still, so by the reduced mass the stretch of a bond to one of its atoms is too low, by up to about half where that atom is much the lighter. The layer is held still too, so the stretch of a heavy atom's bond to one of its light atoms can be several times too low. The layer's copies are spectators, and whatever the equation names is added to them. Every structure has that same count, which stay whole on the slab but are arranged anew, and its energy is taken against the layer alone, as its own search arranged it, which needn't be the lowest way. What is added can squeeze the spectators into the rest of a small cell, which can cost more than on a wide face at this coverage. Only a metal atom that is added, bare or in a complex, may bond to spectators, and not if one of its ligands is their like. Any other bond to one counts as another species, and so as another step. Whether such a layer would form, or last at a process's temperature, isn't tested here. Each reactant and product is at its lowest found, in a cell of its own with the whole layer. But Ru(EtCp)2* was sought by landing the free molecule, so a lower form may lie behind a barrier. A path may pass through such a form, and the values still count from the given one.", "the_layer_alone_in_rev-vdW-DF2": {"copies_by_their_bonds": {"O to 3 Ru": 12}}, "search": "The learned potential PET-MAD began 18 scans and 40 guesses with the bonds half made, tried tops in 64 further arrangements of the spectators, and refined the lowest. DFT tried 3 of its lowest paths, and a lower one may exist. Moves between sites, of the spectators too, are taken to be faster than the step.", "known_errors": ["Against 15 barriers of small molecules on Ru, Rh, Ir and NiAl, derived from measurements (three are those of functionals that match molecular beams, one of them RPBE), the mean absolute error was 0.41 eV (46% of the mean size) in rev-vdW-DF2, 0.50 (55%) in r²SCAN+rVV10, 0.35 (39%) in optB88-vdW and 0.16 (18%) in RPBE. On average rev-vdW-DF2 put the 7 from the gas 0.56 eV (77%) too low, the 5 splittings on the surface 0.29 eV (31%) too low and the 3 recombinations 0.28 eV (22%) too high. In rev-vdW-DF2, 29 differences between them of over 0.2 eV (0.87 on average) were 58% off, and 86% had the right sign. So rev-vdW-DF2 missed our pass mark (0.2 eV and 25%, with differences under 50% off and 85% right in sign). RPBE met it. Trends between faces are barely tested. No measured case had a halogen, a precursor or a large ligand, or was on Mo or a silicide.", "In all 26 whole reactions that were checked against tabulated enthalpies (of metal halides, carbonyls and RuO₄), all four methods put the way from the gaseous precursor to the film too far uphill, by a mean 1.6 to 1.9 eV a molecule (47% to 57% of the mean size). Their spread doesn't show this error, and how it's shared among the steps is unknown.", "That check is of clean faces. Among spectators only two values were checked, water's binding among O on Ru and CO's barrier to burning among O on Rh (with 0.44 of a layer, against the measured 0.5), and the mean absolute error was 0.18 eV (20% of the mean size) in rev-vdW-DF2, 0.33 (37%) in r²SCAN+rVV10, 0.18 (21%) in optB88-vdW and 0.27 (30%) in RPBE. These are too few for a pass.", "A lower arrangement may exist. A fragment that is no step's reactant has seldom had such a start.", "Of 161 random states and tops on covered faces, a search twice as long from another seed found one lower by over 0.1 eV for 29 (18%), by 1.12 eV at most, and only a higher one for 25. It found one for 1 of the 2 that had none.", "In 14 random cases with no spin in the narrower cells, VASP's r²SCAN+rVV10 gave the saddles' heights over their two ends within 0.008 eV of this program's on average (1.0% of their mean size), and 0.04 eV at worst."], "outcome": "The top is a saddle that was converged on DFT's forces, with a negative curvature along its mode. DFT relaxations from its two sides gave the structures before and after it. Those could stop at 0.05 eV/Å, so either may be a shelf and no true minimum.", "top_above_the_reactants_eV": {"covered": {"rev-vdW-DF2": 1.55, "r²SCAN+rVV10": 1.46, "optB88-vdW": 1.55, "RPBE": 2.01, "range": "0.55 eV, 33% of their mean size (0.09 eV without RPBE)"}}, "rates": {"about": "By transition-state theory, at kT/h over the highest in free energy of the top and the two sides, with no tunnelling, diffusion or count of equivalent paths. Where two fragments meet, a constant is per site, and is to be multiplied by both coverages. The adsorbate's atoms vibrate harmonically on a rigid slab, with imaginary modes and those under 50 cm⁻¹ raised to that, which understates the entropy of what is loosely bound. They leave out the layer's own vibrations and the entropy of its arrangements. The products apart have no energy here, so no rise to them is counted.", "°C": [200, 300, 400], "forward": {"rev-vdW-DF2_zero_point_change_to_the_top_eV": -0.1, "rev-vdW-DF2_prefactor_over_the_top_at_300_°C_per_s": "7.1e+12", "log10_rate_constant_per_s": {"rev-vdW-DF2": [-2.7, 0.1, 2.1], "r²SCAN+rVV10": [-1.7, 0.9, 2.8], "optB88-vdW": [-2.7, 0.1, 2.1], "RPBE": [-7.6, -3.9, -1.4], "range": [5.9, 4.8, 4.2], "range_without_RPBE": [1.0, 0.8, 0.7]}}}, "in_rev-vdW-DF2": {"apart": {"Ru(EtCp)2*": "C to 1 Ru (×2); C to 3 Ru", "O*": "O to 3 Ru"}, "along_the_path": {"before": {"eV_against_the_top_on_the_structures_mesh": -1.54, "parting_C22–H24_Å": 1.1, "forming_H24–O34_Å": 2.22, "bonded": "C to 1 Ru (×2); C to 3 Ru; H to 1 Ru; O to 3 Ru"}, "top": {"eV_against_the_top_on_the_structures_mesh": 0.0, "parting_C22–H24_Å": 2.37, "forming_H24–O34_Å": 0.98, "bonded": "C to 2 Ru; H to 1 Ru; C to 1 Ru; O to 3 Ru"}, "after": {"eV_against_the_top_on_the_structures_mesh": -0.05, "parting_C22–H24_Å": 2.77, "forming_H24–O34_Å": 0.98, "bonded": "C to 2 Ru; H to 1 Ru; C to 1 Ru; O to 3 Ru"}}, "at_the_top": {"bonds_to_the_slab_Å": {"C30–Ru(s)": [2.3, 2.53], "H31–Ru(s)": [1.93], "C32–Ru(s)": [2.25], "O34–Ru(s)": [2.1, 2.12, 2.16]}, "own_bonds_Å": {"C2–C6": 1.53, "Ru1–C9": 2.19, "C6–C9": 1.5, "Ru1–C10": 2.16, "C9–C10": 1.45, "Ru1–C12": 2.16, "C10–C12": 1.43, "Ru1–C14": 2.18, "C12–C14": 1.44, "Ru1–C16": 2.2, "C9–C16": 1.44, "C14–C16": 1.42, "C18–C22": 1.49, "Ru1–C25": 2.17, "C22–C25": 1.39, "Ru1–C26": 2.18, "C25–C26": 1.46, "Ru1–C28": 2.25, "C26–C28": 1.42, "Ru1–C30": 2.33, "C28–C30": 1.48, "C30–H31": 1.16, "Ru1–C32": 2.33, "C25–C32": 1.47, "C30–C32": 1.49}, "bader_charge_e": -0.09, "bader_charges_e": {"Ru1": 0.67, "C2": 0.03, "C6": 0.06, "C9": -0.08, "C10": -0.1, "C12": -0.1, "C14": -0.1, "C16": -0.1, "C18": 0.02, "C22": -0.05, "C25": -0.1, "C26": -0.1, "C28": -0.16, "C30": -0.24, "C32": -0.2, "O34": -1.04}, "work_function_eV": {"the_layer_alone": 6.06, "with_it": 3.88}, "wavenumbers_cm-1": "103i 31 41 47 62 66 92 95 108 126 149 160 176 206 227 230 253 266 280 296 337 361 377 398 408 431 447 461 492 495 525 574 584 610 613 694 739 755 764 794 796 809 818 831 831 853 865 885 889 905 913 966 970 1004 1013 1025 1041 1042 1044 1055 1074 1134 1158 1192 1196 1213 1216 1244 1296 1297 1325 1341 1352 1354 1364 1368 1386 1408 1411 1428 1441 1446 1449 1521 2362 2892 2911 2929 2943 2976 3005 3020 3024 3046 3063 3109 3120 3132 3135 3140 3150 3471", "to_the_nearest_spectators_Å": ["H33–O(l) 2.29", "H29–O(l) 2.40", "O34–O(l) 2.70"], "structure_Å": "Ru1 0.00 0.00 4.10; C2 -3.87 -0.97 3.71; H3 -3.17 -1.63 3.18; H4 -4.14 -1.45 4.66; H5 -4.78 -0.90 3.09; C6 -3.29 0.43 3.93; H7 -4.04 1.06 4.44; H8 -3.12 0.93 2.96; C9 -2.04 0.47 4.75; C10 -1.47 -0.58 5.56; H11 -1.86 -1.59 5.64; C12 -0.31 -0.07 6.23; H13 0.32 -0.62 6.92; C14 -0.15 1.31 5.83; H15 0.65 1.97 6.14; C16 -1.21 1.64 4.94; H17 -1.34 2.59 4.43; C18 3.41 1.46 3.96; H19 4.38 1.41 3.42; H20 3.63 1.82 4.98; H21 2.82 2.22 3.43; C22 2.77 0.12 3.99; H23 3.11 -0.60 4.73; H24 4.06 -1.03 2.37; C25 1.86 -0.34 3.04; C26 1.13 -1.61 3.15; H27 1.50 -2.50 3.65; C28 -0.08 -1.49 2.42; H29 -0.89 -2.23 2.43; C30 -0.15 -0.17 1.78; H31 -1.15 0.41 1.80; C32 1.11 0.55 2.13; H33 1.15 1.63 2.26; O34 4.12 -1.07 1.40; Ru(s) -1.30 0.42 -0.12; Ru(s) 1.44 0.45 -0.09; Ru(s) 2.77 -1.85 -0.05; Ru(s) 5.51 -1.87 -0.05; Ru(s) 4.13 0.43 -0.07; O(l) 1.44 3.63 1.18; O(l) -2.60 -3.34 1.17; O(l) 5.52 1.22 1.15"}}, "notes": ["On the clean face's lowest proposed path DFT found no saddle, as it only rises towards the products, so there is no top to compare.", "Some of the clean face's values are from a cell of another width."], "run_times": ["a search for a fragment's layers with the learned potential PET-MAD (137 atoms): 3,325 s on 16 vCPUs (AMD EPYC).", "anneals by molecular dynamics, and relaxations with a learned potential, and not DFT (112 atoms): 113 s on one shared H100.", "relaxations with a learned potential, and not DFT (112 atoms): 1 s on one shared H100.", "rev-vdW-DF2 relaxation of a slab in our DFT code, 4 runs (112 atoms): 83 to 99 s each on 16 vCPUs (AMD EPYC).", "rev-vdW-DF2 single point on a slab in our DFT code, with a search for lower electronic states, 3 runs (112 atoms): 66 to 700 s each on 16 vCPUs (AMD EPYC).", "a search for a fragment's poses with the learned potential PET-MAD (133 atoms): 593 s on 16 vCPUs (AMD EPYC).", "a search for a step's saddles with the learned potential PET-MAD, 2 runs (134 to 146 atoms): 2,301 to 3,077 s each on 16 vCPUs (AMD EPYC).", "a search for a fragment's poses among spectators with the learned potential PET-MAD (145 atoms): 540 s on 16 vCPUs (AMD EPYC).", "rev-vdW-DF2 search for a saddle and its ends in our DFT code, with the learned potential PET-MAD choosing the steps (146 atoms): 2,451 s on 16 vCPUs (AMD EPYC).", "r²SCAN+rVV10 single point on a slab in our DFT code, with a search for lower electronic states, 2 runs (112 to 146 atoms): 411 to 666 s each on 16 vCPUs (AMD EPYC).", "optB88-vdW single point on a slab in our DFT code, with a search for lower electronic states, 2 runs (112 to 146 atoms): 93 to 186 s each on 16 vCPUs (AMD EPYC).", "RPBE single point on a slab in our DFT code, with a search for lower electronic states, 2 runs (112 to 146 atoms): 111 to 156 s each on 16 vCPUs (AMD EPYC).", "a run of our DFT code that needed more memory (146 atoms): 384 s on 16 vCPUs (AMD EPYC).", "rev-vdW-DF2 single point on a slab in our DFT code, with a search for lower electronic states (146 atoms): 572 s on 32 vCPUs (AMD EPYC).", "rev-vdW-DF2 force constants of an adsorbate by finite differences in our DFT code, 6 runs (146 atoms): 1,508 to 2,442 s each on 16 vCPUs (AMD EPYC)."]}